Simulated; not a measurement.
{"property": "hyperfine couplings of a paramagnetic defect, as ESR and ENDOR would see them", "host": "monoclinic HfO₂", "formula": "HfO2", "defect": "Sr on a site of Hf", "symbol": "Sr_Hf", "charge": -1, "spin_S": "1/2", "method": "Every coupling is calculated by DFT, and not measured, in the plane-wave PAW program VASP 6.6.1 (a patched build), with the tensors as in Szász, Hornos, Marsman and Gali (Phys. Rev. B 88, 075202). Each is under its method's name: the screened hybrid HSE06; DD-PBE0, an unscreened hybrid with a share of 1/ε∞ = 0.22 of exact exchange (with ε∞ from r²SCAN in our DFT code); the meta-GGA r²SCAN; or the GGA PBEsol. With less exact exchange a trapped carrier tends to spread further. The cell has 144 sites, on r²SCAN's lattice from our DFT code, with the Γ point alone, a cutoff of 400 eV and the PAW files Hf_sv, O and Sr_sv_GW. The starting structure and the spin came from an earlier search over sites, shapes and spins, in r²SCAN and HSE06 in our DFT code. HSE06 relaxed it at that spin, aiming at forces under 0.05 eV/Å. Each method was then made self-consistent at that one structure and spin, from HSE06's orbitals. The contact term includes VASP's perturbative term for the core's polarisation at O, which VASP finds with a GGA's potential in every method. It leaves out the frozen core's polarisation at Hf and Sr. No quadrupole coupling is given for Hf, as the field gradient there depends too much on the PAW file or on spin–orbit coupling. The calculation is scalar-relativistic, with no spin–orbit coupling, and so has no g shift and no orbital term. It has no vibrations either. Nuclear spins, moments and abundances are from EasySpin's table, after Stone (IAEA INDC(NDS)-0658 and 0650).", "lab_check": "For nuclei other than transition-metal guests' own, the method passed its check against 73 measured couplings of 45 centres: HSE06's median error in a coupling's size was 7%, with 65 within 30%. DD-PBE0's was 7%, r²SCAN's 10% and PBEsol's 19%. HSE06's median error in 16 measured quadrupole couplings' sizes was 8%, and 58 of 71 centres had the point group of their source's model. Signs weren't checked, and many of the measured values were read from abstracts or from others' tables. Another 8 measured centres have no finished calculation.", "known_error": "In tests in HSE06 on a few centres, the largest coupling of the atom with the most spin changed by up to 7% in a cell twice as large (5 centres, in SiC, AlN, Si₃N₄ and HfO₂), by up to 3% with a higher cutoff and finer grids (9 centres), and by under 1% when relaxed further (10). In the first two of those tests, weaker couplings changed by up to 11% and 6%. All of those were at the Γ point. For five more centres in smaller cells of InGaZnO₄, In₂O₃ and ZnO, three of them at a mean-value point, the higher cutoff and finer grids changed none by over 4%. In narrower gaps the spin reaches further, and the errors are larger: for Se⁺ in Si, in PBEsol, 512 sites on a mesh changed the nearest Si's coupling by about 20%, and a weaker one by over a factor of two. Each PAW file was tested on a few small radicals or free ions, against all-electron X2C in PySCF in the same functional, with the coupling's operator by our own code. Each isotope below has VASP's error in a for the worst test with s-like spin, and for the worst with pure p or d spin, whose a comes from polarisation alone, where there was such a test. Those errors are percentages of the all-electron HSE06 value, and a positive one lies on the side away from zero. With p or d spin, much of r²SCAN's and PBEsol's difference from HSE06 in a is this error in the core's treatment, so b and the atoms' spins compare the functionals more fairly. The field gradients weren't tested in that way. Quadrupole couplings of B, Zn, Ga, Ge and In may be somewhat off. Searching 61 defects again, with three times the random moves, found a lower state at 7 of their 183 stable charges (4%).", "definitions": "Couplings are for H = S·A·I, with the state's whole spin S, and include the sign of the isotope's magnetic moment. The isotropic part a is the contact term. The axial part b is half of the dipolar principal value of largest size, so an axial tensor has a + 2b along its axis and a − b across it. At g = 2, 28.0 MHz splits a line by 1 mT. Vzz is the electric field gradient's principal value of largest size, and η is |Vxx − Vyy|/|Vzz|. In the methods other than HSE06, b and Vzz are from the principal values whose axes lie nearest to HSE06's. An atom's spin is the net spin, in electrons, of all the space that is nearer to it than to any other atom, so a vacancy's is shared among its neighbours. The parts by angular momentum are those within its PAW sphere, which misses much of a diffuse orbital and can take in some of a neighbour's. Places are in Å from the defect's middle. They and the axes are in the Cartesian frame of the primitive cell below. A small v is a vacancy.", "notes": ["In the search this charge was never the lowest, at any Fermi level in the gap, so it would be seen only out of equilibrium, as after light or irradiation."], "structure_in_HSE06": {"in_words": "One Sr lies on a 7-fold site of Hf, with 7 O at 2.28 to 2.48 Å.", "atoms_as_element_x_y_z_spin": ["Sr 0.00 0.00 0.00 0.02", "O -1.12 1.84 0.74 0.00", "O 0.87 -1.51 1.54 0.00", "O -2.14 -0.96 -0.39 0.56", "O -0.71 0.78 -2.15 0.00", "O 1.32 -1.58 -1.29 0.00", "O 1.76 1.31 -1.12 0.00", "O 1.30 1.24 1.72 0.00", "O -3.99 -1.39 -1.26 0.41"]}, "spin_on_all_atoms_by_element": {"HSE06": {"Hf": -0.03, "O": 1.01, "Sr": 0.02}, "DD-PBE0": {"Hf": -0.03, "O": 1.01, "Sr": 0.02}, "r²SCAN": {"Hf": -0.02, "O": 1.01, "Sr": 0.02}, "PBEsol": {"Hf": -0.01, "O": 1.0, "Sr": 0.02}}, "isotopes": {"⁸⁷Sr": {"I": "9/2", "γ/2π_MHz/T": -1.851, "Q_barn": 0.305, "natural_abundance_percent": 7.0, "tests_on_radicals": {"with s-like spin": {"all_electron_a_in_HSE06_MHz": -405, "VASP's_error_percent": {"HSE06": -2, "r²SCAN": 24, "PBEsol": -1}}, "VASP's_error_in_b_in_HSE06_percent": 8}}, "¹⁷O": {"I": "5/2", "γ/2π_MHz/T": -5.774, "Q_barn": -0.0256, "natural_abundance_percent": 0.038, "tests_on_radicals": {"with s-like spin": {"all_electron_a_in_HSE06_MHz": -275, "VASP's_error_percent": {"HSE06": 3, "r²SCAN": 15, "PBEsol": 6}}, "with pure p spin": {"all_electron_a_in_HSE06_MHz": -58.8, "VASP's_error_percent": {"HSE06": 5, "r²SCAN": 69, "PBEsol": 19}}, "VASP's_error_in_b_in_HSE06_percent": 2}}, "¹⁷⁷Hf": {"I": "7/2", "γ/2π_MHz/T": 1.728, "Q_barn": 3.37, "natural_abundance_percent": 18.6, "tests_on_radicals": {"with pure d spin": "none", "with s-like spin": {"all_electron_a_in_HSE06_MHz": 511, "VASP's_error_percent": {"HSE06": 10, "r²SCAN": 10, "PBEsol": 12}}, "VASP's_error_in_b_in_HSE06_percent": -7}}}, "about_the_shells": "No symmetry was imposed on the runs. The approximate point group has those of the crystal's operations that keep the nearby atoms within 0.07 Å (0.2 Å in a flexible network, if its bonds match), and the main spins and their couplings within 15%, in HSE06 or on a mesh if one was run. Spins and tensors are averaged over it, since the supercell and its k-point often have less symmetry than the defect. Where they split like nuclei by more than that, the group found is too low. A shell is the nuclei of one element that lie about as far from the defect's middle and whose principal values match within about 5% of the largest, by symmetry or by chance. Its values are their mean, and its place, neighbours and axis are those of one of them. Only the defect's own atoms, those with the most spin and the most strongly coupled are given, and none that lies nearly as close to the defect's image in the next cell. The values are for one frozen structure, whose spin can be gathered on fewer atoms than ESR finds. A real centre that hops or tunnels between like distortions shows their average, and one on another of the host's sites may differ.", "approximate_point_group": "C1", "shells": [{"nucleus": "⁸⁷Sr", "count": 1, "role": "the defect's own", "place_Å": "0.00 0.00 0.00", "from_the_nearest_atom_with_the_most_spin_Å": 2.38, "neighbours": "7 O at 2.28 to 2.48 Å", "spin_on_each_atom": {"HSE06": 0.018, "DD-PBE0": 0.018, "r²SCAN": 0.017, "PBEsol": 0.018}, "spin_in_its_sphere_in_HSE06": {"s": 0.007, "p": 0.01, "d": 0.009, "f": 0.002}, "isotropic_a_MHz": {"HSE06": -16.9, "DD-PBE0": -16.8, "r²SCAN": -21.8, "PBEsol": -13.0}, "axial_b_MHz": {"HSE06": -5.53, "DD-PBE0": -5.56, "r²SCAN": -5.82, "PBEsol": -5.94}, "principal_values_in_HSE06_MHz": [-28.0, -11.4, -11.4], "axis_of_b_in_HSE06": "0.87 0.48 0.11", "quadrupole_coupling_eQVzz/h_MHz": {"HSE06": 78.3, "DD-PBE0": 78.2, "r²SCAN": 78.5, "PBEsol": 74.6}, "η_in_HSE06": 0.83}, {"nucleus": "¹⁷O", "count": 1, "role": "the one with the most spin in HSE06", "place_Å": "-2.14 -0.96 -0.39", "neighbours": "2 Hf at 2.02 to 2.09 Å, 1 O at 2.09 Å and 1 Sr at 2.38 Å", "spin_on_each_atom": {"HSE06": 0.561, "DD-PBE0": 0.555, "r²SCAN": 0.531, "PBEsol": 0.481}, "spin_in_its_sphere_in_HSE06": {"s": 0.01, "p": 0.482}, "isotropic_a_MHz": {"HSE06": -53.6, "DD-PBE0": -50.6, "r²SCAN": -81.5, "PBEsol": -35.1}, "core's_part_of_a_in_HSE06_MHz": 78.5, "axial_b_MHz": {"HSE06": -91.4, "DD-PBE0": -90.4, "r²SCAN": -87.0, "PBEsol": -76.1}, "principal_values_in_HSE06_MHz": [-236, 38.7, 36.9], "axis_of_b_in_HSE06": "0.91 0.18 0.38", "quadrupole_coupling_eQVzz/h_MHz": {"HSE06": -9.25, "DD-PBE0": -9.11, "r²SCAN": -8.43, "PBEsol": -7.23}, "η_in_HSE06": 0.29}, {"nucleus": "¹⁷O", "count": 1, "place_Å": "-3.99 -1.39 -1.26", "from_the_nearest_atom_with_the_most_spin_Å": 2.09, "neighbours": "1 O at 2.09 Å and 4 Hf at 2.18 to 2.43 Å", "spin_on_each_atom": {"HSE06": 0.406, "DD-PBE0": 0.406, "r²SCAN": 0.399, "PBEsol": 0.383}, "spin_in_its_sphere_in_HSE06": {"s": 0.012, "p": 0.348}, "isotropic_a_MHz": {"HSE06": -81.1, "DD-PBE0": -78.1, "r²SCAN": -97.9, "PBEsol": -59.5}, "core's_part_of_a_in_HSE06_MHz": 56.8, "axial_b_MHz": {"HSE06": -66.5, "DD-PBE0": -66.4, "r²SCAN": -65.2, "PBEsol": -60.4}, "principal_values_in_HSE06_MHz": [-214, -15.1, -14.1], "axis_of_b_in_HSE06": "0.90 0.08 0.43", "quadrupole_coupling_eQVzz/h_MHz": {"HSE06": -6.27, "DD-PBE0": -6.28, "r²SCAN": -6.07, "PBEsol": -5.6}, "η_in_HSE06": 0.06}, {"nucleus": "¹⁷⁷Hf", "count": 1, "place_Å": "-2.87 -2.61 0.51", "from_the_nearest_atom_with_the_most_spin_Å": 2.02, "neighbours": "7 O at 2.02 to 2.43 Å", "spin_on_each_atom": {"HSE06": -0.016, "DD-PBE0": -0.015, "r²SCAN": -0.014, "PBEsol": -0.011}, "spin_in_its_sphere_in_HSE06": {"s": -0.001, "p": -0.001, "d": -0.015}, "isotropic_a_MHz": {"HSE06": -24.4, "DD-PBE0": -23.5, "r²SCAN": -21.4, "PBEsol": -16.7}, "axial_b_MHz": {"HSE06": -0.9, "DD-PBE0": -0.88, "r²SCAN": -0.81, "PBEsol": -0.7}, "principal_values_in_HSE06_MHz": [-26.2, -24.0, -23.1], "axis_of_b_in_HSE06": "0.35 -0.47 0.81"}, {"nucleus": "¹⁷⁷Hf", "count": 1, "place_Å": "-2.38 -0.25 -2.35", "from_the_nearest_atom_with_the_most_spin_Å": 2.09, "neighbours": "7 O at 1.97 to 2.30 Å", "spin_on_each_atom": {"HSE06": -0.012, "DD-PBE0": -0.012, "r²SCAN": -0.011, "PBEsol": -0.008}, "spin_in_its_sphere_in_HSE06": {"s": -0.001, "d": -0.012}, "isotropic_a_MHz": {"HSE06": -22.9, "DD-PBE0": -22.0, "r²SCAN": -19.8, "PBEsol": -15.4}, "axial_b_MHz": {"HSE06": -1.07, "DD-PBE0": -1.05, "r²SCAN": -1.04, "PBEsol": -0.99}, "principal_values_in_HSE06_MHz": [-25.1, -22.8, -21.0]}, {"nucleus": "¹⁷⁷Hf", "count": 1, "place_Å": "-4.60 -2.94 -2.66", "from_the_nearest_atom_with_the_most_spin_Å": 3.89, "neighbours": "7 O at 2.03 to 2.28 Å", "spin_on_each_atom": {"HSE06": 0.006, "DD-PBE0": 0.006, "r²SCAN": 0.006, "PBEsol": 0.008}, "spin_in_its_sphere_in_HSE06": {"p": 0.002, "d": 0.004}, "isotropic_a_MHz": {"HSE06": 7.24, "DD-PBE0": 7.28, "r²SCAN": 4.83, "PBEsol": 3.38}, "axial_b_MHz": {"HSE06": 3.28, "DD-PBE0": 3.34, "r²SCAN": 3.43, "PBEsol": 3.83}, "principal_values_in_HSE06_MHz": [13.8, 4.03, 3.9], "axis_of_b_in_HSE06": "0.05 0.67 0.74"}, {"nucleus": "¹⁷⁷Hf", "count": 1, "place_Å": "-5.00 0.15 -0.02", "from_the_nearest_atom_with_the_most_spin_Å": 3.09, "neighbours": "7 O at 2.04 to 2.21 Å", "spin_on_each_atom": {"HSE06": -0.004, "DD-PBE0": -0.004, "r²SCAN": -0.004, "PBEsol": -0.003}, "spin_in_its_sphere_in_HSE06": {"d": -0.003}, "isotropic_a_MHz": {"HSE06": -6.68, "DD-PBE0": -6.57, "r²SCAN": -7.23, "PBEsol": -6.64}, "axial_b_MHz": {"HSE06": -0.29, "DD-PBE0": -0.28, "r²SCAN": -0.33, "PBEsol": -0.24}, "principal_values_in_HSE06_MHz": [-7.27, -6.43, -6.35], "axis_of_b_in_HSE06": "-0.56 0.68 0.48"}, {"nucleus": "¹⁷⁷Hf", "count": 1, "place_Å": "-7.06 -2.46 -4.79", "from_the_nearest_atom_with_the_most_spin_Å": 6.77, "neighbours": "7 O at 2.04 to 2.23 Å", "spin_on_each_atom": {"HSE06": 0.0, "DD-PBE0": 0.0, "r²SCAN": 0.0, "PBEsol": 0.0}, "isotropic_a_MHz": {"HSE06": 2.07, "DD-PBE0": 2.18, "r²SCAN": 2.63, "PBEsol": 2.98}, "axial_b_MHz": {"HSE06": 0.23, "DD-PBE0": 0.24, "r²SCAN": 0.32, "PBEsol": 0.45}, "principal_values_in_HSE06_MHz": [2.52, 1.87, 1.81], "axis_of_b_in_HSE06": "0.71 0.06 0.70"}], "agreement_between_methods": {"about": "Each is against HSE06. The overlap is 1 − Σ|s − s′|/Σ(|s| + |s′|) over all atoms, and is 1 where their spins are the same. The counts and the mean are over the shells above that have a principal value of 5 MHz or more in HSE06, and the mean is of the changes' sizes, in the principal value whose axis lies nearest to that of HSE06's largest. DD-PBE0 has nearly HSE06's share of exact exchange in this host, so their agreement is little test.", "DD-PBE0": {"overlap_of_the_atoms'_spins": 0.99, "shells_with_the_same_sign_of_a": "7 of 7", "same_strongest_shell": true, "mean_change_in_the_largest_principal_value_percent": 2}, "r²SCAN": {"overlap_of_the_atoms'_spins": 0.96, "shells_with_the_same_sign_of_a": "7 of 7", "same_strongest_shell": true, "mean_change_in_the_largest_principal_value_percent": 12}, "PBEsol": {"overlap_of_the_atoms'_spins": 0.9, "shells_with_the_same_sign_of_a": "7 of 7", "same_strongest_shell": true, "mean_change_in_the_largest_principal_value_percent": 19}}, "host_crystal": {"space_group": "P2_1/c", "primitive_cell_Å": ["5.1136 0.0000 -0.0068", "0.0000 5.1816 0.0000", "-0.8647 0.0000 5.2237"], "supercell_matrix": [[-1, 2, -1], [1, 2, 1], [2, -1, -1]], "nearest_image_Å": 12.4}, "run_times": ["a rough start in PBEsol or PBEsol+U, an HSE06 relaxation, and the couplings in HSE06 and then in the three other methods, in VASP (144 atoms): 9,330 s on 16 vCPUs (AMD EPYC)."]}